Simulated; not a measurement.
{"formula": "BeZnGe2As4", "space_group": "I-4", "property": "point defect", "of": {"defect": "Be on Zn's site"}, "method": {"name": "r²SCAN supercell at one k-point, searched from several starting structures in PBEsol, corrected for its size, and set against HSE06's band edges", "program": "VASP 6.6.1, with our DFT code for the band edges and the permittivity, and pydefect 0.10.1 for the correction"}, "notes": ["Charges from +2 to −2 were calculated, in a supercell of 48 atoms whose images lie 10.3 Å apart. There, at one mean-value k-point, away from Γ, VASP relaxed 14 defect structures with PBEsol, and then, with r²SCAN, the best at each charge that the defect held. A relaxation stops, often at its first step in the second functional, once it is predicted to gain under 4 meV more in the first or 8 meV in the second, and that gain is counted. One that runs out of steps may have up to 50 meV left. The size correction (after Kumagai and Oba) uses a static permittivity of 13.4 to 13.7 by axis.", "An electron that might trap itself beside it wasn't sought. Only the nearest neighbours are listed, so longer bonds may be left out."], "structure": {"cell": {"a": 5.53, "c": 11.049}, "sites": [["Be", "2a", 0, 0, 0], ["Zn", "2c", 0, 0.5, 0.25], ["Ge", "2b", 0, 0, 0.5], ["Ge", "2d", 0, 0.5, 0.75], ["As", "8g", 0.2363, 0.2369, 0.12]], "relaxed_in": "r²SCAN", "starting_structure": "a calculated one from the Open Quantum Materials Database"}, "values": {"host_band_gap_eV": 1.3, "stable_charges": [0], "transition_levels": [], "formation_energy_with_fermi_level_at_valence_band_top_eV": {"0": 0.0}, "formation_energy_with_fermi_level_in_mid_gap_eV": 0.0, "growth_for_these_energies": {"favours_the_defect": "most", "chemical_potentials_from_elements_at_0_K_eV": {"Be": -0.16, "Zn": -0.09}, "in_equilibrium_with": ["the phases into which the crystal would decompose, in its place", "solid BeGeAs₂ from the Materials Project", "solid ZnGeAs₂ from the Materials Project"]}}, "ground_state": {"method": "r²SCAN", "program": "our DFT code", "energy_above_hull_meV_per_atom": 9, "magnetic_order": "none"}, "notes_on_the_results": {"notes": ["Aligned by the mean electrostatic potential, HSE06's valence-band top lies 0.19 eV below r²SCAN's, and its conduction-band bottom 0.20 eV above r²SCAN's, whose gap is 0.91 eV with the supercell's settings. Unless it is said below, a deep level stays put while those edges move, so its depth changes by that edge's shift.", "The defect is neutral at every Fermi level, with no level in the gap.", "At a charge of 0, it has 4 As at 2.28 Å, where Zn had 4 As at 2.43 Å.", "These energies put the crystal 9 meV per atom above its competing phases of other formulas, which is within the functional's error, so it is taken as level with them, which narrows the chemical potentials' range or fixes them.", "The remaining notes are on the crystal's structure and ground state.", "At its size, the gap in r²SCAN is typically 20 to 40% too narrow, by our tests, and can be under half the real one."], "on_the_method": {"known_error": "This sort of defect wasn't checked systematically, but donors' levels deeper than 0.1 eV were 0.4 eV from measured ones on average, and anion vacancies' 0.6 eV; formation energies were 0.5 eV off for Schottky and Frenkel pairs, nearly all in halides, and a like calculation of neutral oxygen vacancies was 0.8 eV off."}}, "run_times": {"this_property": ["Our DFT code, r²SCAN single point (8 atoms, 4×4×4 k-mesh): 8 s on 4 vCPUs (AMD EPYC).", "Our DFT code, HSE06 single point with band energies (8 atoms, 5×5×5 k-mesh, bands at 3 k-points): 98 s on 16 vCPUs (AMD EPYC).", "Our DFT code, r²SCAN single point with band energies (8 atoms, 128 k-points, bands at 4 k-points): 11 s on 4 vCPUs (AMD EPYC).", "Our DFT code, r²SCAN DFPT Γ-point phonons, permittivity and Born charges with their ground state (8 atoms, 128 k-points, 432-point k-mesh for the density and further k-points of its own for the field's response): 2.1 min on 16 vCPUs (AMD EPYC).", "pydefect, finite-size charge corrections, 11 runs: 2 to 3 s each on 4 vCPUs (AMD EPYC), summing to 26 s.", "Its runs, timed or not, include those on the perfect crystal, and any on an element, but not those behind its hull of competing phases."]}}